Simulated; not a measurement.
{"formula": "Ag2HgSnTe2S2", "space_group": "Fmm2", "property": "phonon spectrum", "method": {"name": "harmonic phonons by finite displacements in r²SCAN+rVV10", "program": "Our DFT code for the forces and phonopy 4.13 for the interpolation, with our own scripts for the force constants and sums", "known_error": "In our tests of r²SCAN, 11 of 136 crystals with a measured structure had an imaginary mode, and in 7 crystals whose lowest mode was at 20i to 73i cm⁻¹, VASP's lay within 9 cm⁻¹ of it."}, "notes": ["The force constants are from frozen waves at 5 distinct wavevectors, on a superlattice that is at least 12 Å across. The softest waves were calculated again with more k-points.", "The electrons are smeared by 0.15 eV, which weakens any anomaly that comes from the Fermi surface.", "The zone's boundary is listed only where a wave doubles the cell.", "In a metal an imaginary mode can depend on the functional: in our test on a compound without moments, one of about 70i cm⁻¹ in r²SCAN was a real 75 in PBEsol.", "The k-points can move a metal's low modes far: in our tests a denser mesh raised one by half in one metal, and made a large imaginary one real in another.", "The dispersion's lines are in the reciprocal axes of the conventional cell, and run from Γ up to the wave that doubles the primitive cell. A point with * is interpolated, which is least sure for the lowest branches, and can make a real mode imaginary. A mode with * that lies below the lowest calculated one may be the interpolation's own error.", "A negative frequency is an imaginary one.", "Wavevectors q are in the reciprocal axes of the conventional cell.", "The values leave out spin–orbit coupling.", "The remaining notes are on the crystal's structure and ground state.", "r²SCAN+rVV10 puts Cu's and Ag's filled d levels too high, so such a compound's gap is typically 0.6 to 1.1 eV too narrow, and can close."], "caution": "Some of these results are doubtful; see the notes after them.", "values": {"has_imaginary_modes": true, "most_imaginary_frequency_cm-1": -12, "most_imaginary_at": "Γ", "highest_frequency_cm-1": 313, "optical_frequencies_at_gamma_cm-1": [-12, 24, 30, 38, 53, 55, 95, 102, 102, 119, 133, 133, 135, 174, 185, 200, 211, 236, 258, 298, 300], "frequencies_at_zone_boundary_cm-1": {"q = (0, 0, 1)": [-9, 18, 20, 26, 31, 32, 45, 55, 74, 85, 102, 108, 121, 132, 136, 137, 171, 186, 198, 217, 243, 255, 301, 305], "q = (0, 1, 0)": [8, 21, 23, 23, 34, 38, 41, 51, 89, 90, 94, 106, 115, 132, 135, 136, 175, 186, 189, 219, 237, 261, 293, 307], "q = (1, 0, 0)": [12, 18, 22, 23, 32, 33, 34, 49, 88, 88, 99, 104, 114, 132, 134, 135, 175, 189, 192, 221, 242, 257, 293, 313], "q = (1/2, 1/2, 1/2)": [22, 24, 28, 30, 34, 44, 51, 56, 80, 87, 98, 103, 126, 126, 127, 140, 168, 188, 194, 222, 250, 252, 296, 310]}, "dispersion_cm-1": {"(ζ, 0, 0)": {"ζ = 0": [-12, 0, 0, 0, 24, 30, 38, 53, 55, 95, 102, 102, 119, 133, 133, 135, 174, 185, 200, 211, 236, 258, 298, 300], "ζ = 1/12*": [-13, 4, 8, 13, 24, 30, 37, 53, 55, 96, 101, 103, 119, 133, 133, 135, 174, 186, 200, 212, 236, 258, 297, 301], "ζ = 1/4*": [-10, 17, 22, 24, 30, 31, 35, 52, 56, 97, 99, 104, 121, 130, 134, 135, 173, 187, 198, 216, 238, 259, 296, 305], "ζ = 1/2*": [12, 22, 24, 29, 34, 38, 44, 47, 65, 96, 99, 104, 124, 128, 133, 135, 174, 188, 195, 221, 241, 260, 296, 310], "ζ = 3/4*": [12, 21, 23, 27, 35, 37, 39, 46, 78, 94, 99, 104, 117, 132, 133, 134, 174, 189, 193, 222, 242, 258, 294, 312], "ζ = 1": [12, 18, 22, 23, 32, 33, 34, 49, 88, 88, 99, 104, 114, 132, 134, 135, 175, 189, 192, 221, 242, 257, 293, 313]}, "(0, ζ, 0)": {"ζ = 0": [-12, 0, 0, 0, 24, 30, 38, 53, 55, 95, 102, 102, 119, 133, 133, 135, 174, 185, 200, 211, 236, 258, 298, 300], "ζ = 1/4*": [-8, 7, 15, 24, 31, 34, 40, 54, 55, 94, 100, 104, 118, 130, 134, 137, 170, 188, 198, 212, 240, 255, 297, 301], "ζ = 1/2*": [7, 16, 24, 28, 32, 44, 54, 54, 59, 91, 96, 108, 117, 127, 136, 139, 169, 190, 193, 215, 248, 249, 295, 304], "ζ = 3/4*": [9, 21, 25, 26, 33, 42, 45, 52, 79, 90, 94, 108, 115, 129, 136, 137, 172, 188, 190, 218, 240, 257, 293, 306], "ζ = 1": [8, 21, 23, 23, 34, 38, 41, 51, 89, 90, 94, 106, 115, 132, 135, 136, 175, 186, 189, 219, 237, 261, 293, 307]}, "(0, 0, ζ)": {"ζ = 0": [-12, 0, 0, 0, 24, 30, 38, 53, 55, 95, 102, 102, 119, 133, 133, 135, 174, 185, 200, 211, 236, 258, 298, 300], "ζ = 1/4*": [-14, 9, 12, 21, 25, 29, 39, 52, 55, 96, 101, 103, 119, 133, 133, 135, 173, 186, 200, 212, 237, 258, 298, 301], "ζ = 1/3*": [-14, 11, 16, 26, 26, 28, 40, 51, 55, 97, 100, 104, 119, 133, 134, 135, 172, 186, 199, 213, 238, 257, 298, 301], "ζ = 1/2*": [-13, 15, 21, 26, 28, 31, 48, 49, 55, 98, 99, 105, 119, 133, 135, 136, 171, 186, 199, 215, 240, 256, 299, 303], "ζ = 3/4*": [-11, 18, 22, 25, 31, 32, 46, 55, 64, 91, 101, 107, 120, 132, 136, 137, 171, 186, 198, 217, 242, 255, 300, 304], "ζ = 1": [-9, 18, 20, 26, 31, 32, 45, 55, 74, 85, 102, 108, 121, 132, 136, 137, 171, 186, 198, 217, 243, 255, 301, 305]}}, "density_of_states": {"bin_width_cm-1": 20, "percent_of_modes": [4, 18, 11, 2, 10, 6, 14, 0, 4, 8, 2, 3, 8, 0, 4, 4], "percent_imaginary": 0.5}, "mean_frequency_cm-1": null, "zero_point_energy_meV_per_atom": null, "vibrational_entropy_J_per_K_mol_atoms": null, "isochoric_heat_capacity_J_per_K_mol_atoms": null}, "structure": {"cell": {"a": 8.416, "b": 8.862, "c": 12.253}, "sites": [["Ag", "8b", 0.25, 0.25, 0], ["Hg", "4a", 0, 0, 0.2178], ["Sn", "4a", 0, 0, 0.7135], ["Te", "8c", 0, 0.2448, 0.8508], ["S", "8d", 0.2366, 0, 0.5963]], "relaxed_in": "r²SCAN+rVV10", "starting_structure": "a calculated one from the Open Quantum Materials Database"}, "ground_state": {"method": "r²SCAN+rVV10", "program": "our DFT code", "energy_above_hull_meV_per_atom": 80, "magnetic_order": "none"}, "notes_on_the_results": {"notes": ["There are imaginary modes at 2 of the 5 wavevectors that were calculated. The lowest calculated mode is 12i cm⁻¹ at Γ. It has 50% of its kinetic energy on Hg, 25% on Ag and 16% on Te, and moves the atoms mostly along a. Hg moves furthest. So the crystal, as calculated, would probably distort at 0 K, unless zero-point motion prevents it. Heat can make such a structure stable, which harmonic phonons can't show.", "The sums over the modes don't count as values, since they need every mode to be real. With every imaginary mode, which is 0.5% of all, taken as a real one of the same size, the sums over the zone give a mean frequency of 126 cm⁻¹, a zero-point energy of 23.4 meV per atom, and at 298 K an entropy of 46.2 and a heat capacity of 23.9 J/(K·mol of atoms). The lowest gap in the spectrum runs from 140 to 167 cm⁻¹.", "It's calculated as a metal, without LO–TO splitting, so if the real crystal has a gap, the top of each band of modes may be too low."]}, "run_times": {"this_property": ["Our DFT code, r²SCAN+rVV10 single point, 101 runs: from 21 s (8 atoms, 480 k-points) to 2.8 min (16 atoms, 480 k-points) on 16 vCPUs, summing to 2.2 h.", "phonopy, phonon spectrum and thermal properties from given force constants (8 atoms): 2 s on 4 vCPUs (AMD EPYC).", "phonopy, phonon density of states from given force constants (8 atoms): 2 s on 4 vCPUs (AMD EPYC).", "phonopy, phonon dispersion from given force constants (8 atoms): 1 s on 4 vCPUs (AMD EPYC).", "Together these used 35 vCPU-hours."]}}